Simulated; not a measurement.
{"formula": "KMoCl6", "space_group": "C2/c", "property": "a calculation that gave no result", "of": {"calculation": "magnetocrystalline anisotropy", "settings": {"functional": "r2SCAN", "self-consistent": false}}, "method": {"name": "magnetocrystalline anisotropy, for the crystal as relaxed in r²SCAN+U+rVV10 (U = 2.7 eV on Mo)", "program": "dft"}, "notes": ["The remaining notes are on the crystal's structure and ground state.", "r²SCAN+U+rVV10 can choose the wrong magnetic order, or give one to a crystal that really has none."], "caution": "The crystal's structure or ground state is in some doubt; see the notes after the results.", "structure": {"cell": {"a": 9.585, "b": 8.276, "c": 10.936, "beta": 96.09}, "sites": [["K", "4e", 0, 0.5023, 0.25], ["Mo", "4c", 0.25, 0.25, 0], ["Cl", "8f", 0.028, 0.1736, 0.9182], ["Cl", "8f", 0.1793, 0.478, 0.5109], ["Cl", "8f", 0.1894, 0.1992, 0.2008]], "relaxed_in": "r²SCAN+U+rVV10 (U = 2.7 eV on Mo)", "starting_structure": "a guess, made by putting other elements into another crystal's structure, and relaxing or resizing it with learned potentials"}, "ground_state": {"method": "r²SCAN+U+rVV10", "program": "dft", "energy_above_hull_meV_per_atom": 14, "magnetic_order": "antiferromagnetic", "kind_of_order_is_decided_in_this_method": false}, "notes_on_the_results": {"notes": ["The anisotropy is not settled, since second variation couldn't be solved, and self-consistent runs alone aren't made for an order of so low a symmetry. The finest k-mesh has 48 points, with a smearing of 0.05 eV.", "The remaining notes are on the crystal's structure and ground state.", "The magnetic order is undecided, since the lowest states are too close to rank with confidence.", "The gap depends on the order: in r²SCAN+U+rVV10 and on the same k-points, another state, with a net moment of 1.0 μB per formula unit, has a gap that is 0.18 eV narrower.", "The gap in r²SCAN+U+rVV10 may be too narrow, but a U on Mo or W can also open a gap in a crystal that is really a metal."]}, "run_times": {"this_calculation": ["r²SCAN single point with force-theorem magnetic anisotropy, stopped by an error (16 atoms, 30 k-points, spin-polarised): 1.8 min on 16 vCPUs (Intel Xeon).", "r²SCAN single point, 2 runs (16 atoms, spin-polarised): 33 s (30 k-points) and 49 s (48 k-points) on 16 vCPUs (Intel Xeon).", "pymatgen, Ewald sums of magnetic dipoles: 1 s on 4 vCPUs (Intel Xeon).", "Together these used 50 vCPU-minutes."]}}